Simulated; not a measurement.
{"material": "amorphous C₅₈Si₃₆H₆ at 2.728 g/cm³", "family": "covalent amorphous films", "design": {"base": "C", "second": "H", "second_percent": 6, "third": "Si", "third_percent": 36, "fourth": null, "fourth_percent": 0, "packing": 103}, "nominal_atomic_percent": {"C": 58.0, "H": 6.0, "Si": 36.0}, "method": "One cell of this glass, which learned potentials quenched from the melt and DFT then relaxed. One cell's values scatter about the glass's. Springs hindered gas molecules from forming while it was hot, and where there is Si they also hinder any O from bonding to C or H. The density is an input. So fast a quench leaves far more dangling bonds than a real film has, and the composition may really crystallise or unmix. VASP then calculated the cells in r²SCAN+rVV10 at one k-point, without spin. A cell counts as relaxed if no force is over 0.15 eV/Å. A learned potential proposes how the ions follow a strain or a field, and directions in which it slides are pinned. That can leave one cell's modulus a fifth too high. The moduli are Voigt's averages, an upper bound. Neighbours are counted within 0.4 Å of the sum of their covalent radii but not across four-membered rings, and their means are over the atoms other than hydrogen. The mean bond length averages each kind of bond's median, and leaves out bonds to hydrogen. The formation energy is from the elements' crystals and molecules, whose runs had their own cutoff and k-meshes, with no correction. The electrons' responses are plain r²SCAN's. The spectrum is of independent electrons on a finer mesh, with the empty bands raised by HSE06's shift. The index is at 633 nm, from ε∞ in a finite field, with that spectrum's dispersion. A defect's absorption can pull a cell's index below √ε∞.", "check_against_measurements": {"summary": "Against measurements on deposited films, at their measured densities, this method's mean error, and its root-mean-square error in a change, were: Young's modulus 15% high and 31% (9 cases, and 4 with no value); index 31% high and 76% (10 cases, and 7 with no value); dielectric constant κ 4% low and 23% (13 cases, and 1 with no value). Over amorphous materials of all sorts, they were 1% high and 2% for 50 bond lengths, and 1% high and 13% for 53 coordination numbers. The index did no better than predicting no change. No formation energy or thermal conductivity was compared.", "properties": {"Young's modulus": {"bar": "missed, with an error in a change of 31%, against a bar of 22% and 143% for predicting no change", "least_change_taken_as_resolved": "37%"}, "dielectric constant κ": {"bar": "missed, with an error in a change of 23%, against a bar of 15% and 40% for predicting no change", "least_change_taken_as_resolved": "27%"}, "mean bond length": {"bar": "missed, with an error in a change of 2.7% among films, against a bar of 2% and 22% for predicting no change", "least_change_taken_as_resolved": "4%"}, "mean coordination number": {"bar": "missed, with an error in a change of 13% (15% among films), against a bar of 10% and 69% for predicting no change", "least_change_taken_as_resolved": "17%"}}, "failed": {"refractive index": "an error in a change of 76%, against a bar of 3.5% and 18% for predicting no change"}}, "atoms_in_the_cell": {"C": 60, "H": 6, "Si": 37}, "density_g_per_cm3": 2.728, "youngs_modulus_gpa": 265.942, "mean_coordination": 3.794, "mean_bond_length_angstrom": 1.832, "formation_energy_ev_per_atom": 0.35, "pressure_gpa": -1.496, "bulk_modulus_gpa": 159.683, "shear_modulus_gpa": 108.776, "failures": [], "structure_from_the_learned_potential": {"cubic_cell_side_angstrom": 10.244, "positions_angstrom": {"C": [[7.2, 2.298, 0.423], [4.555, 1.637, 1.246], [9.899, 5.131, 3.102], [0.132, 0.722, 7.047], [7.769, 5.834, 5.372], [2.431, 8.344, 6.664], [9.329, 4.307, 9.636], [9.946, 0.977, 10.134], [2.566, 2.907, 3.91], [8.559, 9.406, 2.068], [5.589, 8.177, 9.205], [8.684, 1.52, 2.919], [4.057, 6.099, 8.586], [1.584, 3.307, 8.58], [9.036, 0.088, 9.358], [5.807, 3.909, 8.503], [1.214, 9.384, 9.478], [4.915, 6.421, 3.42], [5.091, 4.196, 5.224], [5.837, 1.267, 4.307], [9.542, 3.79, 0.852], [2.442, 5.414, 6.043], [4.024, 7.946, 1.643], [8.703, 8.064, 7.729], [0.97, 0.174, 0.128], [9.912, 1.004, 3.795], [0.799, 6.416, 8.449], [7.519, 5.009, 6.653], [9.901, 9.165, 2.293], [0.076, 3.825, 5.788], [7.708, 10.135, 9.464], [7.998, 2.179, 5.86], [7.906, 6.023, 0.771], [6.948, 3.937, 2.944], [1.197, 0.933, 6.07], [3.905, 1.143, 6.358], [3.243, 10.124, 4.118], [7.89, 8.382, 1.443], [2.379, 8.485, 9.695], [2.402, 6.939, 3.483], [5.469, 6.691, 9.123], [8.933, 3.238, 8.554], [2.738, 7.974, 2.355], [3.47, 5.799, 3.374], [1.906, 0.531, 1.16], [4.962, 0.424, 0.726], [2.872, 2.937, 9.389], [10.211, 7.787, 1.703], [0.004, 7.098, 5.069], [8.313, 5.5, 9.605], [7.684, 9.341, 5.43], [6.685, 9.578, 6.487], [0.375, 10.043, 3.122], [8.777, 7.384, 0.887], [6.848, 2.107, 6.893], [1.767, 5.491, 0.767], [7.832, 0.328, 2.442], [4.863, 4.541, 0.864], [2.305, 3.321, 2.4], [5.138, 7.098, 2.075]], "H": [[0.384, 6.295, 7.443], [3.368, 2.076, 8.925], [4.255, 5.874, 7.528], [4.872, 7.213, 4.191], [4.079, 9.422, 4.039], [3.621, 1.84, 7.14]], "Si": [[3.379, 4.53, 4.77], [1.532, 4.186, 6.857], [6.687, 9.951, 3.822], [3.263, 4.845, 1.793], [0.902, 4.877, 9.435], [2.162, 9.787, 2.714], [9.308, 7.029, 9.135], [8.425, 4.732, 2.044], [0.092, 2.046, 8.531], [8.962, 2.115, 1.109], [6.864, 5.463, 8.386], [6.817, 0.54, 0.685], [5.987, 3.798, 6.672], [3.942, 1.577, 4.454], [7.328, 2.423, 4.02], [7.017, 8.946, 8.224], [1.67, 7.402, 0.867], [9.043, 0.632, 5.596], [5.914, 6.095, 0.69], [8.607, 7.623, 5.844], [0.936, 2.28, 4.781], [2.537, 7.347, 8.222], [7.139, 2.627, 8.796], [5.867, 3.098, 1.469], [1.909, 7.095, 5.458], [0.763, 4.311, 1.894], [4.206, 9.009, 0.045], [6.228, 8.53, 2.139], [2.656, 10.007, 5.947], [0.444, 6.806, 3.27], [2.776, 2.121, 1.007], [8.775, 3.602, 6.755], [10.095, 9.423, 8.128], [6.202, 5.189, 4.195], [5.705, 0.858, 6.195], [4.248, 4.313, 9.351], [9.582, 5.328, 4.873]]}}, "structure_relaxed_by_dft": {"cubic_cell_side_angstrom": 10.244, "positions_angstrom": {"C": [[7.197, 2.313, 0.414], [4.549, 1.646, 1.244], [9.897, 5.104, 3.12], [0.149, 0.706, 7.015], [7.76, 5.837, 5.337], [2.482, 8.33, 6.653], [9.33, 4.308, 9.627], [9.946, 0.979, 10.115], [2.581, 2.908, 3.924], [8.589, 9.42, 2.052], [5.571, 8.161, 9.168], [8.686, 1.52, 2.932], [4.029, 6.09, 8.578], [1.586, 3.297, 8.587], [9.026, 0.095, 9.341], [5.792, 3.913, 8.503], [1.193, 9.363, 9.484], [4.919, 6.42, 3.411], [5.106, 4.201, 5.218], [5.825, 1.267, 4.311], [9.553, 3.79, 0.846], [2.47, 5.423, 6.042], [3.992, 7.949, 1.661], [8.693, 8.055, 7.714], [0.962, 0.152, 0.128], [9.899, 0.986, 3.799], [0.791, 6.413, 8.414], [7.517, 5.021, 6.649], [9.912, 9.174, 2.269], [0.095, 3.823, 5.809], [7.703, 10.107, 9.5], [7.981, 2.184, 5.855], [7.917, 6.02, 0.775], [6.949, 3.932, 2.935], [1.233, 0.933, 6.074], [3.872, 1.165, 6.363], [3.264, 10.113, 4.12], [7.912, 8.346, 1.476], [2.361, 8.462, 9.7], [2.408, 6.927, 3.483], [5.452, 6.696, 9.065], [8.923, 3.237, 8.551], [2.742, 7.958, 2.388], [3.475, 5.807, 3.37], [1.894, 0.524, 1.173], [4.951, 0.44, 0.707], [2.879, 2.927, 9.408], [10.214, 7.765, 1.714], [0.014, 7.102, 5.078], [8.296, 5.486, 9.603], [7.648, 9.332, 5.437], [6.694, 9.619, 6.525], [0.397, 10.067, 3.098], [8.803, 7.363, 0.897], [6.838, 2.115, 6.915], [1.755, 5.499, 0.761], [7.836, 0.328, 2.426], [4.872, 4.571, 0.862], [2.308, 3.335, 2.401], [5.111, 7.115, 2.068]], "H": [[0.356, 6.339, 7.404], [3.381, 2.063, 8.941], [4.208, 5.85, 7.513], [4.892, 7.203, 4.198], [4.119, 9.432, 4.029], [3.602, 1.857, 7.159]], "Si": [[3.395, 4.526, 4.766], [1.516, 4.255, 6.908], [6.696, 9.968, 3.83], [3.257, 4.853, 1.783], [0.896, 4.877, 9.428], [2.176, 9.784, 2.711], [9.288, 7.017, 9.12], [8.433, 4.711, 2.039], [0.083, 2.054, 8.535], [8.974, 2.116, 1.1], [6.852, 5.463, 8.38], [6.816, 0.552, 0.708], [5.988, 3.81, 6.675], [3.931, 1.58, 4.451], [7.323, 2.436, 4.026], [7.044, 8.944, 8.249], [1.662, 7.396, 0.875], [9.022, 0.645, 5.581], [5.936, 6.118, 0.669], [8.6, 7.615, 5.832], [0.945, 2.309, 4.794], [2.529, 7.336, 8.216], [7.137, 2.636, 8.797], [5.883, 3.124, 1.467], [1.92, 7.1, 5.445], [0.763, 4.306, 1.895], [4.148, 9.018, 0.032], [6.321, 8.428, 2.252], [2.679, 9.979, 5.945], [0.422, 6.779, 3.276], [2.751, 2.132, 1.017], [8.774, 3.603, 6.754], [10.085, 9.418, 8.12], [6.217, 5.192, 4.18], [5.694, 0.885, 6.197], [4.244, 4.319, 9.354], [9.581, 5.318, 4.889]]}}, "run_times": ["melt and quenches on learned NEPs in LAMMPS, and an anneal on PET-MAD-S 1.6, 6 runs (102 to 103 atoms): 4,833 to 6,690 s each on 4 vCPUs (AMD EPYC).", "r²SCAN+rVV10 relaxation in VASP, 5 runs (102 to 103 atoms): 239 to 985 s each on 16 vCPUs (AMD EPYC, Intel Xeon).", "r²SCAN response to a field in VASP, with no result, 2 runs: 31 to 60 s each on 16 vCPUs (AMD EPYC, Intel Xeon).", "r²SCAN+rVV10 elastic constants in VASP, 5 runs (102 to 103 atoms): 583 to 847 s each on 16 vCPUs (AMD EPYC, Intel Xeon).", "HSE06 levels in VASP, 3 runs (102 to 103 atoms): 104 to 704 s each on 16 vCPUs (AMD EPYC).", "r²SCAN optical spectrum in VASP, 3 runs (102 to 103 atoms): 338 to 948 s each on 16 vCPUs (AMD EPYC).", "r²SCAN response to a field in VASP (103 atoms): 1,594 s on 16 vCPUs (AMD EPYC).", "r²SCAN+rVV10 force constants in VASP (103 atoms): 349 s on 16 vCPUs (Intel Xeon)."]}